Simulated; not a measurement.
{"film": "Rh", "face": "Rh(111)", "precursor": "RhF6", "co_reactants": ["NH3", "H2"], "about": "A calculated cycle of thermal atomic layer deposition (ALD), in growth on one face of the film itself, so it says nothing of nucleation on another material. Its values are calculated, and use a measurement only where they say so. The precursor and the process may never have been tried, and volatility wasn't calculated. * marks an adsorbed species, (g) a gas and (s) a solid. Formulas show which atoms are joined, and no multiple bonds.", "caveat": "In rev-vdW-DF2's tests of this slab with Cl, CO and an adatom, a finer k-mesh than the energies' moved an energy of adsorption by up to 0.01 eV (0.6%), a wider cell (where the site was the same) by 0.04 eV (2.1%), and more held layers by 0.06 eV (3.0%), where the percentages are of those energies' mean size. The clean slab has no moment in rev-vdW-DF2, but r²SCAN+rVV10 has a magnetic state that is 3 meV an atom lower, which isn't used.", "series": ["Thermal ALD on Rh(111) with NH3 and then H2, in which the metal's precursor changes", "Thermal ALD on Rh(111) from RhF6, in which the co-reactant changes", "Thermal ALD from RhF6 and NH3 and then H2, in which the film or its face changes"], "conditions": "RhF6 at 10 Pa for 2 s, then NH3 at 100 Pa for 10 s, then H2 at 100 Pa for 10 s, each followed by 5 s in vacuum.", "method": {"slab": "The slab was cut from the crystal at rev-vdW-DF2's lattice (a = 3.811 Å), and is 6.6 Å thick, with its lowest 50% of atoms held.", "dft": "Plane-wave PAW DFT in our DFT code. Each adsorbed fragment and each step was calculated alone on a slab about 11 to 14 Å wide. Learned potentials proposed poses and paths, and rev-vdW-DF2 gave the structures and the adsorbates' harmonic vibrations. r²SCAN+rVV10, optB88-vdW and RPBE are single points on those. optB88-vdW is close kin to rev-vdW-DF2, so their agreement shows little. RPBE has no dispersion, and can leave a molecule unbound on those structures, which acts as a false barrier to its landing, so its kinetics means little for bulky precursors. r²SCAN+rVV10 would make this slab a magnet, so for states with a moment it ran without spin, and rev-vdW-DF2's change with spin was added. ", "network": "The steps were listed by rule: the loss of each ligand, the scissions of small fragments, chosen transfers of H and of ligands, and the ways to volatile products. A step outside that list may be faster. A metal complex or silane that any of our cycles doses is taken only in the pose in which it lands, even where a step makes it on the face. Some have a form that is lower by 0.2 to about 2 eV, so such a step can be far too slow.", "rates": "Harmonic transition-state theory, on the adsorbates' own modes less a saddle's lowest, with those under 50 cm⁻¹ raised to that, and ideal gases with their full entropy. There's no tunnelling, and equivalent paths count once. Diffusion and a molecule's landing in its adsorbed state are assumed to have no barrier. An atom joins or leaves a solid, with no barrier, as a bare adatom. On a flat face a lone one usually lies well above the solid, so the last ligand may leave more easily at a real step or island. A metal atom can also do so with one of the face's O, as at a kink, and in a further run with one halogen. Either can give etching, which may or may not be real. Where DFT's layers of a compound film's own elements, or of Al or Zn, gather into islands, atoms also pass straight between those and the solids, which can speed etching as well as growth, though a step's values are a lone adatom's. Other atoms first have to leave theirs.", "simulation": "Our own mean-field rate equations, with 15 sites a nm² and nothing fitted to measurements, ran from the clean face for up to 100 cycles. Residues can go on building up for thousands, so even a growth that isn't marked as still changing may later fall, or stop. By-products never return, one with a metal, Si or B but no C or H leaves no faster than its vapour pressure in that functional allows (where it isn't also a reactant, and the calculated solids and 100 Pa of O2 can make it up; RPBE's is often many powers of ten above the others', and can give false etching), and the face keeps its structure. In a cycle, residues stay on top and block the face, and a solid that their chemical potentials favour is only noted. The precursor was also run by itself, on the steps that all its cycles on this face share, and once more with its metal's carbides, nitrides, oxides and phosphides free to grow and one atomic layer of the film within reach. Any carbon of its own can also become graphite, with no barrier, in a third such run, and in no other. In those three its own O, and its N except on a nitride, are crowded as its other fragments are. No other solid has a surface of its own, so the model can miss the growth of an oxide that ends a real window. The cycles ended sooner only where they repeated exactly, or were very slow to integrate. Any others are marked as still changing if their deposit varied by over 5% plus 0.005 atoms a nm² in the last 30, unless they swing. A swing's mean can depend on the time steps. Bare foreign adatoms that are under 1e-20 a site name no solid, unless the face also holds islands of them, or bare carbon chains.", "crowding": "A fragment's binding weakens as in DFT's layers of it, or of one with the same two or more atoms other than H, and steeply beyond the densest, which a small cell can make too sharp for a large ligand. Any other, and NH3, is raised by the layer's spreading pressure times its van der Waals footprint, and if it's volatile by at most its binding. Any attraction in DFT's layers is left out, unless single atoms gather into islands. A gas with a calculated vapour pressure counts as volatile above 1e-4 Pa, a sharp switch that can itself start or stop the growth. Only this cycle's own layers lend their curves, so another cycle on this face may crowd the same fragment differently. A molecule that may lie on top of the layer takes almost no room, so one that evaporates slowly can pile up past a layer. A metal complex's saddle is raised as its reactants are, and any other by the mean of its two sides. There are no hydrogen bonds between unlike species, so NH3 and H2O are hindered too much. In 5678 of our rev-vdW-DF2 calculations of a fragment or a saddle in a layer of another, made after this rule was chosen, the mean rise was 0.52 eV, and 0.80 eV by this rule, whose mean error was 0.50 eV (77% of the rises' mean size). 40% of those layers were of O, CO, Cl or F, and 75% on pure metals. A full layer can jam, since a step's products need their whole size in it, which can give a false lack of growth. Growth can be very sensitive to those sizes: making one residue 7% smaller cut one cycle's a hundredfold, and giving fragments that differ only in H their own sizes, in place of one, moved some onsets by over 200 K, in several functionals alike. The model also assumes that H crowds only H, that bare metal atoms crowd only each other, that a co-reactant's own O, N, halogen, Si, B, Al or Zn species crowd only each other (but for O beside a halide or oxide precursor), and that all the rest crowd each other. In DFT's layers those groups do crowd each other. The assumption stands in for a real layer's defects and for reactions on top of it, so the groups' amounts can add up to more than a real face holds. One further run has a single group."}, "checks_against_measurements": ["This model missed our pass mark against published processes (70% of each outcome right, and temperatures within 50 K, better than guessing their median and 75% in order). So did an earlier version, whose cases guided its changes. It ran at its own doses, on flat faces, and is fitted to no case, but wasn't built blind to any. Growth counted, self-limited or not, at any temperature that the paper tried, unless one foreign solid stayed favoured. The figures are rev-vdW-DF2's. Its new cases are too few for a pass. Of 6 processes that grew the metal, it grew it in 3, but all of those are just old cases with one more dose. In 6 that grew an oxide or a nitride, it grew no metal, but nothing else either. For 7 precursors, its temperatures of decomposition were a mean 219 K from the published ones (42% of the absolute temperature; +162 K with its sign), or 120 K (23%; +40 K) if their carbon can become graphite, against 85 K for guessing their median. Many of the published ones are only upper bounds, and one is disputed. On the old cases, which are no test of the changes, it grew the metal in 19 of the 24 that did (RPBE in 4, and rev-vdW-DF2 in 2 if every adsorbate crowds every other), and wrongly in 3 of the 11 that didn't. It was off by 78 K (16%; +58 K) in 18 lowest reported temperatures of growth, against 47 K for guessing, and by 267 K (50%; +255 K) in 8 of decomposition, or 126 K (24%; +37 K) with graphite, against 86 K. Temperatures outside 50 to 650 °C count as those ends, and without graphite 9 of the 15 precursors didn't decompose below 650 °C. Most of the processes that grew the metal burn the ligands of Ru, Rh or Ir, and none confirms the model's growth from a chloride, or of a silicide or an aluminide.", "Against the tabulated enthalpies of 26 whole reactions of 12 precursors (halides, carbonyls and RuO₄), for each molecule of precursor, the mean absolute error was 1.57 eV (47% of the mean size) in rev-vdW-DF2, 1.59 (47%) in r²SCAN+rVV10, 1.94 (57%) in optB88-vdW and 1.76 (52%) in RPBE. Every one was too far uphill in every method, so the methods' spread doesn't show this error. VASP repeated three of them in all but RPBE, and was a further 0.05 to 0.36 eV uphill (2% to 13% of the error). In rev-vdW-DF2, 93 differences between them of over 0.3 eV (5.1 on average) were 15% off, and 95% had the right sign. So rev-vdW-DF2 missed our pass mark (0.5 eV and 15%). For 3 that burn two precursors' ligands, the mean absolute error was 5.53 eV (8.9% of the mean size) in rev-vdW-DF2, 4.46 (7.1%) in r²SCAN+rVV10, 5.67 (9.1%) in optB88-vdW and 4.88 (7.8%) in RPBE. So rev-vdW-DF2 missed our pass mark (the same).", "Against 15 barriers of small molecules on Ru, Rh, Ir and NiAl, derived from measurements (three are those of functionals that match molecular beams, one of them RPBE), the mean absolute error was 0.41 eV (46% of the mean size) in rev-vdW-DF2, 0.50 (55%) in r²SCAN+rVV10, 0.35 (39%) in optB88-vdW and 0.16 (18%) in RPBE. On average rev-vdW-DF2 put the 7 from the gas 0.56 eV (77%) too low, the 5 splittings on the surface 0.29 eV (31%) too low and the 3 recombinations 0.28 eV (22%) too high. In rev-vdW-DF2, 29 differences between them of over 0.2 eV (0.87 on average) were 58% off, and 86% had the right sign. So rev-vdW-DF2 missed our pass mark (0.2 eV and 25%, with differences under 50% off and 85% right in sign). RPBE met it. Trends between faces are barely tested. No measured case had a halogen, a precursor or a large ligand, or was on Mo or a silicide.", "Against 9 binding energies of H, O and small molecules on Ru, Rh and Ir, derived from measurements, the mean absolute error was 0.33 eV (29% of the mean size) in rev-vdW-DF2, 0.49 (43%) in r²SCAN+rVV10, 0.33 (29%) in optB88-vdW and 0.29 (25%) in RPBE. In rev-vdW-DF2, all of them were too strong. RPBE's error is mostly that of NH₃ and two alkanes, which it binds too weakly or not at all. In rev-vdW-DF2, 7 differences between them of over 0.2 eV (0.61 on average) were 25% off, and 100% had the right sign. So rev-vdW-DF2 missed our pass mark (0.2 eV and 25%, with differences under 50% off and 85% right in sign). Trends between faces are barely tested. No measured case had a halogen, a precursor or a large ligand, or was on Mo or a compound."], "this_network": {"fragments": 22, "steps": {"with a saddle": 29, "with no saddle on their lowest proposed path": 1, "dropped, since a fragment of theirs falls apart by itself": 1, "left out for want of a value": 1}, "layers": 6, "left_out": ["RhF6* + H* → RhF5* + HF*"]}, "how_steps_are_given": "Each functional's list is the reaction energy and the barrier (electronic, in eV), and log10 of the rate constant per second at 200, 300 and 400 °C. All are for the bare face, and count from reactants that lie apart, so crowding changes them. A rate is the constant times each reactant's coverage, and a landing's is for one site at its dose's pressure. The bonds and the prefactor are rev-vdW-DF2's, and the prefactor goes with the electronic barrier at 300 °C. The lists of fastest steps rank only scissions, chosen transfers and desorption, and not additions or most other reverse steps, which may be faster.", "cycle": {"simulation": "rev-vdW-DF2's at 275 °C", "outcome": "self-limited growth", "its last cycle's balance for each Rh atom, to two figures, without traces but with side reactions, which an endless supply of gas can make huge": "14 RhF6(g) + 16 H2(g) + 0.08 NH3(g) → Rh(s) + 0.98 RhF5(g) + 12 RhF4(g) + 32 HF(g)", "doubt": "For its gases to leave at 275 °C, the model's crowding has to weaken their binding: RhF4's by at least 1.9 eV and RhF5's by at least 2.5 eV. On a real face they may stay, or react in another way.", "route": "One closed route along that cycle's net flows, for one unit of Rh. Others run beside it, so its net reaction needn't be the balance. On balance this route takes up no NH3.", "net": {"reaction": "RhF6(g) + 3 H2(g) → Rh(s) + 6 HF(g)", "electronic energy, and free energy at 200, 300 and 400 °C with each gas at 1 bar, in eV": {"rev-vdW-DF2": [-7.29, -8.49, -8.82, -9.14], "r²SCAN+rVV10": [-7.3, -8.5, -8.83, -9.15], "optB88-vdW": [-6.94, -8.14, -8.47, -8.79], "RPBE": [-7.35, -8.55, -8.88, -9.2]}, "agreement": "The functionals agree on the sign at 300 °C, where they differ by up to 0.41 eV, or 5% of its mean size.", "by_other_methods": {"about": "Enthalpy at 298 K, partly from measurement. The gases and the solid's free atoms are in each method, in Gaussians, with rev-vdW-DF2's vibrations. The atoms condense by their elements' measured enthalpies of sublimation (CRC Handbook, 2000), and a compound forms from its elements in rev-vdW-DF2. It has no spin–orbit coupling, whose lowering of a heavy atom would put deposition further downhill. No rate or simulation uses it. Against the tabulated enthalpies of 12 reductions of gaseous halides and oxides by H₂, the mean absolute error was 0.46 eV (20% of the mean size) in ωB97M-V, 0.55 (23%) in ωB97M(2) and 0.35 (15%) in CCSD(T). So ωB97M-V missed our pass mark (0.5 eV and 15%). On the 26 reactions by which the slabs' methods were checked, the mean absolute error was 0.72 eV (21% of the mean size) in ωB97M-V, 0.85 (25%) in ωB97M(2) and 0.32 (9.4%) in CCSD(T). On the 3 that burn ligands, the mean absolute error was 1.68 eV (2.7% of the mean size) in ωB97M-V, 1.68 (2.7%) in ωB97M(2) and 0.32 (2.1%) in CCSD(T) (on the 1 that gave a value). No scored case had Rh or Ir.", "enthalpy_at_25_°C_eV": {"CCSD(T)": -10.73, "ωB97M-V": -10.55, "ωB97M(2)": -9.75}}}, "doses": [{"dose": "RhF6", "sum": "RhF6(g) → Rh(s) + 6 F*", "steps": [{"step": "RhF6(g) → RhF6*", "rev-vdW-DF2": [-4.08, 0.0, 3.7, 3.7, 3.7], "r²SCAN+rVV10": [-4.72, 0.0, 3.7, 3.7, 3.7], "optB88-vdW": [-4.31, 0.0, 3.7, 3.7, 3.7], "RPBE": [-3.06, 0.0, 3.7, 3.7, 3.7]}, {"step": "RhF6* → RhF5* + F*", "rev-vdW-DF2": [-1.2, 0.32, 9.7, 10.2, 10.6], "r²SCAN+rVV10": [-1.62, 0.07, 12.3, 12.4, 12.4], "optB88-vdW": [-1.16, 0.3, 9.9, 10.4, 10.8], "RPBE": [-0.67, 0.77, 4.9, 6.2, 7.2], "bonds_at_the_saddle": "Rh–F 2.43 Å", "log10_prefactor": 13.0}, {"step": "RhF5* → RhF4* + F*", "rev-vdW-DF2": [-0.68, 0.43, 9.1, 9.8, 10.4], "r²SCAN+rVV10": [-0.82, 0.48, 8.5, 9.4, 10.0], "optB88-vdW": [-0.74, 0.42, 9.2, 10.0, 10.5], "RPBE": [-0.53, 0.44, 9.0, 9.8, 10.4], "bonds_at_the_saddle": "Rh–F 2.49 Å", "log10_prefactor": 13.7}, {"step": "RhF4* → RhF3* + F*", "rev-vdW-DF2": [0.14, 0.63, 6.8, 7.9, 8.7], "r²SCAN+rVV10": [0.33, 0.85, 4.5, 6.0, 7.1], "optB88-vdW": [0.23, 0.69, 6.1, 7.4, 8.3], "RPBE": [0.0, 0.45, 8.6, 9.5, 10.1], "bonds_at_the_saddle": "Rh–F 2.50 Å", "log10_prefactor": 13.5}, {"step": "RhF3* → RhF2* + F*", "rev-vdW-DF2": [-0.05, 0.5, 7.3, 8.3, 8.9], "r²SCAN+rVV10": [-0.18, 0.47, 7.7, 8.5, 9.1], "optB88-vdW": [-0.08, 0.46, 7.8, 8.6, 9.2], "RPBE": [0.1, 0.57, 6.6, 7.6, 8.4], "bonds_at_the_saddle": "Rh–F 1.99 Å", "log10_prefactor": 12.6}, {"step": "RhF2* → RhF* + F*", "note": "Its lowest proposed path had no saddle. Any further barrier is the height of a pose on that path over the lowest one.", "rev-vdW-DF2": [0.21, 0.4, 9.6, 10.4, 10.9], "r²SCAN+rVV10": [0.34, 0.61, 7.4, 8.5, 9.3], "optB88-vdW": [0.28, 0.46, 9.0, 9.9, 10.4], "RPBE": [0.1, 0.21, 11.7, 12.0, 12.3], "log10_prefactor": 13.9}, {"step": "RhF* → Rh* + F*", "rev-vdW-DF2": [0.64, 0.75, 4.7, 6.1, 7.0], "r²SCAN+rVV10": [0.53, 0.7, 5.2, 6.5, 7.4], "optB88-vdW": [0.6, 0.69, 5.3, 6.6, 7.5], "RPBE": [0.81, 0.83, 3.8, 5.3, 6.4], "bonds_at_the_saddle": "Rh–F 3.62 Å", "log10_prefactor": 12.7}, {"step": "Rh* → Rh(s)", "reaction_energy_eV": {"rev-vdW-DF2": -1.55, "r²SCAN+rVV10": -1.62, "optB88-vdW": -1.47, "RPBE": -1.36}}]}, {"dose": "NH3", "sum": "2 NH3(g) + 6 F* → 6 HF(g) + 2 N*", "steps": [{"step": "NH3(g) → NH3*", "times": "2", "rev-vdW-DF2": [-1.14, 0.0, 5.3, 5.2, 5.2], "r²SCAN+rVV10": [-1.26, 0.0, 5.3, 5.2, 5.2], "optB88-vdW": [-1.13, 0.0, 5.3, 5.2, 5.2], "RPBE": [-0.59, 0.0, 5.3, 5.2, 5.2]}, {"step": "NH3* + F* → NH2* + HF*", "times": "2", "rev-vdW-DF2": [0.34, 0.67, 6.0, 7.1, 7.8], "r²SCAN+rVV10": [0.51, 0.77, 5.0, 6.2, 7.1], "optB88-vdW": [0.39, 0.71, 5.6, 6.7, 7.5], "RPBE": [0.16, 0.64, 6.3, 7.3, 8.0], "bonds_at_the_saddle": "N–H 1.60 Å, H–F 1.01 Å", "log10_prefactor": 13.0}, {"step": "NH2* → NH* + H*", "times": "2", "rev-vdW-DF2": [-0.28, 0.91, 5.2, 6.6, 7.6], "r²SCAN+rVV10": [-0.34, 0.91, 5.1, 6.5, 7.6], "optB88-vdW": [-0.22, 0.98, 4.4, 6.0, 7.1], "RPBE": [-0.19, 1.01, 4.0, 5.7, 6.8], "bonds_at_the_saddle": "N–H 1.41 Å", "log10_prefactor": 14.6}, {"step": "NH* → H* + N*", "times": "2", "rev-vdW-DF2": [0.08, 1.17, 2.4, 4.3, 5.7], "r²SCAN+rVV10": [-0.01, 1.18, 2.2, 4.2, 5.6], "optB88-vdW": [0.15, 1.23, 1.8, 3.8, 5.3], "RPBE": [0.13, 1.2, 2.0, 4.0, 5.4], "bonds_at_the_saddle": "N–H 1.46 Å", "log10_prefactor": 14.6}, {"step": "F* + H* → HF*", "times": "4", "rev-vdW-DF2": [0.21, 0.78, 6.0, 7.4, 8.3], "r²SCAN+rVV10": [0.47, 0.97, 3.9, 5.6, 6.9], "optB88-vdW": [0.2, 0.79, 5.9, 7.3, 8.3], "RPBE": [-0.13, 0.68, 7.0, 8.2, 9.0], "bonds_at_the_saddle": "F–H 1.39 Å", "log10_prefactor": 14.2}, {"step": "HF* → HF(g)", "times": "6", "rev-vdW-DF2": [0.19, 0.19, 11.6, 11.8, 12.0], "r²SCAN+rVV10": [0.25, 0.25, 11.0, 11.3, 11.5], "optB88-vdW": [0.21, 0.21, 11.4, 11.6, 11.8], "RPBE": [0.05, 0.05, 13.0, 13.0, 13.0], "log10_prefactor": 13.5}]}, {"dose": "H2", "sum": "3 H2(g) + 2 N* → 2 NH3(g)", "steps": [{"step": "H2(g) → H2*", "times": "3", "rev-vdW-DF2": [-0.47, 0.0, 5.8, 5.7, 5.7], "r²SCAN+rVV10": [-0.65, 0.0, 5.8, 5.7, 5.7], "optB88-vdW": [-0.39, 0.0, 5.8, 5.7, 5.7], "RPBE": [-0.22, 0.0, 5.8, 5.7, 5.7]}, {"step": "H2* → 2 H*", "times": "3", "rev-vdW-DF2": [-0.57, 0.02, 13.0, 13.1, 13.1], "r²SCAN+rVV10": [-0.62, 0.01, 13.0, 13.1, 13.1], "optB88-vdW": [-0.53, 0.04, 13.0, 13.1, 13.1], "RPBE": [-0.53, 0.03, 13.0, 13.1, 13.1], "bonds_at_the_saddle": "H–H 1.17 Å", "log10_prefactor": 13.3}, {"step": "H* + N* → NH*", "times": "2", "rev-vdW-DF2": [-0.08, 1.09, 1.9, 3.9, 5.3], "r²SCAN+rVV10": [0.01, 1.19, 0.8, 3.0, 4.6], "optB88-vdW": [-0.15, 1.08, 2.0, 4.0, 5.4], "RPBE": [-0.13, 1.07, 2.1, 4.1, 5.5], "bonds_at_the_saddle": "N–H 1.46 Å", "log10_prefactor": 13.5}, {"step": "NH* + H* → NH2*", "times": "4", "rev-vdW-DF2": [0.28, 1.19, 0.8, 3.1, 4.6], "r²SCAN+rVV10": [0.34, 1.26, 0.1, 2.5, 4.1], "optB88-vdW": [0.22, 1.19, 0.8, 3.0, 4.6], "RPBE": [0.19, 1.2, 0.7, 3.0, 4.6], "bonds_at_the_saddle": "N–H 1.41 Å", "log10_prefactor": 13.5}, {"step": "2 NH2* → NH3* + NH*", "times": "2", "rev-vdW-DF2": [-0.42, 0.74, 6.7, 7.8, 8.6], "r²SCAN+rVV10": [-0.39, 0.8, 6.0, 7.2, 8.1], "optB88-vdW": [-0.41, 0.75, 6.5, 7.7, 8.5], "RPBE": [-0.48, 0.69, 7.1, 8.2, 8.9], "bonds_at_the_saddle": "N–H 1.21 Å, H–N 1.38 Å", "log10_prefactor": 14.3}, {"step": "NH3* → NH3(g)", "times": "2", "rev-vdW-DF2": [1.14, 1.14, 4.3, 6.2, 7.5], "r²SCAN+rVV10": [1.26, 1.26, 3.0, 5.1, 6.5], "optB88-vdW": [1.13, 1.13, 4.4, 6.2, 7.5], "RPBE": [0.59, 0.59, 10.1, 11.0, 11.6], "log10_prefactor": 16.2}]}]}, "competing_reactions": {"fastest_steps_of_each_reactant_and_ligand": {"RhF6*": [{"step": "RhF6* → RhF5* + F*", "values": "as above"}, {"step": "RhF6* → RhF6(g)", "rev-vdW-DF2": [4.08, 4.08, -26.9, -19.5, -14.4], "r²SCAN+rVV10": [4.72, 4.72, -33.8, -25.2, -19.2], "optB88-vdW": [4.31, 4.31, -29.3, -21.5, -16.0], "RPBE": [3.06, 3.06, -16.1, -10.6, -6.7], "log10_prefactor": 16.3}], "NH3*": [{"step": "NH3* + F* → NH2* + HF*", "values": "as above"}, {"step": "NH3* → NH3(g)", "values": "as above"}, {"step": "NH3* + NH* → 2 NH2*", "rev-vdW-DF2": [0.42, 1.15, 1.4, 3.3, 4.6], "r²SCAN+rVV10": [0.39, 1.19, 1.0, 2.9, 4.3], "optB88-vdW": [0.41, 1.15, 1.4, 3.3, 4.6], "RPBE": [0.48, 1.18, 1.1, 3.1, 4.4], "bonds_at_the_saddle": "N–H 1.21 Å, H–N 1.38 Å", "log10_prefactor": 13.4}, {"step": "NH3* → NH2* + H*", "rev-vdW-DF2": [0.13, 1.37, -0.7, 1.6, 3.2], "r²SCAN+rVV10": [0.05, 1.38, -0.8, 1.5, 3.1], "optB88-vdW": [0.19, 1.42, -1.3, 1.1, 2.7], "RPBE": [0.29, 1.52, -2.3, 0.2, 2.0], "bonds_at_the_saddle": "N–H 1.43 Å", "log10_prefactor": 13.6}], "H2*": [{"step": "H2* → 2 H*", "values": "as above"}, {"step": "H2* + F* → HF* + H*", "rev-vdW-DF2": [-0.36, 0.19, 10.2, 10.5, 10.7], "r²SCAN+rVV10": [-0.15, 0.32, 8.8, 9.3, 9.7], "optB88-vdW": [-0.33, 0.19, 10.2, 10.5, 10.7], "RPBE": [-0.66, 0.12, 11.0, 11.1, 11.2], "bonds_at_the_saddle": "H–H 1.00 Å, H–F 1.39 Å", "log10_prefactor": 12.1}, {"step": "H2* → H2(g)", "rev-vdW-DF2": [0.47, 0.47, 9.4, 10.2, 10.7], "r²SCAN+rVV10": [0.65, 0.65, 7.4, 8.6, 9.3], "optB88-vdW": [0.39, 0.39, 10.3, 10.9, 11.3], "RPBE": [0.22, 0.22, 12.0, 12.3, 12.6], "log10_prefactor": 14.3}]}, "the_precursor_alone": {"about": "One dose and purge of the precursor on the clean face at 400 °C, in rev-vdW-DF2's simulation.", "gases_given_off_less_taken_up_per_nm2": {"RhF6(g)": -11, "RhF5(g)": 5.4, "RhF4(g)": 4.5, "F2(g)": 2.7, "F(g)": 0.16}, "left_on_each_nm2": {"F*": 14}, "doubt": "For its gases to leave at 400 °C, the model's crowding has to weaken their binding: RhF5's by at least 2.1 eV, RhF4's by at least 1.4 eV and F2's by at least 3.0 eV. On a real face they may stay, or react in another way.", "one_of_its_routes": "RhF6(g) → RhF5(g) + F*", "steps": [{"step": "RhF6(g) → RhF6*", "values": "as above"}, {"step": "RhF6* → RhF5* + F*", "values": "as above"}, {"step": "RhF5* → RhF5(g)", "rev-vdW-DF2": [4.71, 4.71, -31.2, -22.6, -16.6], "r²SCAN+rVV10": [5.53, 5.53, -40.0, -29.8, -22.8], "optB88-vdW": [4.84, 4.84, -32.6, -23.8, -17.6], "RPBE": [3.22, 3.22, -15.3, -9.5, -5.4], "log10_prefactor": 18.8}]}, "by_thermodynamics": {"about": "Each reactant's most favourable overall reaction by itself or with the film, whatever its rate, among the calculated solids and this network's gases, by rev-vdW-DF2's free energy at 300 °C.", "RhF6": {"reaction": "Rh(s) + RhF6(g) → 2 RhF3(s)", "electronic energy, and free energy at 200, 300 and 400 °C with each gas at 1 bar, in eV": {"rev-vdW-DF2": [-3.86, -2.72, -2.49, -2.27], "r²SCAN+rVV10": [-5.12, -3.97, -3.75, -3.53], "optB88-vdW": [-4.48, -3.33, -3.11, -2.88], "RPBE": [-2.43, -1.28, -1.06, -0.84]}, "agreement": "The functionals agree on the sign at 300 °C, where they differ by up to 2.69 eV, or 103% of its mean size."}, "NH3": {"reaction": "NH3(g) → 3/2 H2(g) + 1/2 N2(g)", "electronic energy, and free energy at 200, 300 and 400 °C with each gas at 1 bar, in eV": {"rev-vdW-DF2": [0.84, -0.01, -0.12, -0.24], "r²SCAN+rVV10": [0.99, 0.14, 0.03, -0.09], "optB88-vdW": [0.77, -0.08, -0.19, -0.31], "RPBE": [0.8, -0.05, -0.16, -0.28]}, "agreement": "The functionals disagree on the sign at 300 °C, where they differ by up to 0.22 eV, or 176% of its mean size."}, "H2": "none"}, "decomposition_in_the_gas": {"method": "Single points in Gaussian bases in our DFT code, on PBE0-D3(BJ) structures, for the single steps that a search with the learned potential OrbMol-v2 found likeliest. Saddles have transition-state theory's rates, and bonds that break without one a ceiling, from rejoining at every collision. The rates are for 10 Pa of the vapour in 100 Pa of N2, and are forward ones alone, so less is lost where the products rejoin. Surfaces, chains and routes of several steps aren't counted, and can be far faster. Against 5 measured rates of silanes' and aluminium alkyls' eliminations at high pressure, the rates were off by a mean factor of 18.1 in ωB97M-V, 19.8 in PBE0-D3(BJ) and 86.0 in r²SCAN-D4. As free-energy barriers, in ωB97M-V, 8 differences between them of over 0.2 eV (0.68 on average) were 29% off, and 100% had the right sign. So ωB97M-V missed our pass mark (tenfold, with differences under 50% off and 85% right in sign). No transition metal's rate was checked, nor the slowing at low pressure. These rates aren't in the simulation.", "RhF6": {"fastest_at_400_°C": "RhF6 → RhF5 + F", "doubts": ["The total lacks RhF6 → RhF4 + F2, which has no rate but may be faster."], "log10 of a ceiling on the calculated channels' forward rate per second at 200, 300 and 400 °C": {"ωB97M-V": [-1.2, 1.2, 2.8], "PBE0-D3(BJ)": [-3.8, -0.8, 1.2], "r²SCAN-D4": [-11.2, -6.3, -3.1], "ωB97M(2)": [-4.0, -0.9, 1.1], "CCSD(T)": [-1.9, 0.7, 2.3]}}, "NH3": {"fastest_at_400_°C": "NH3 → NH2 + H", "log10 of a ceiling on the calculated channels' forward rate per second at 200, 300 and 400 °C": {"ωB97M-V": [-38.2, -29.6, -23.6], "PBE0-D3(BJ)": [-36.8, -28.6, -22.7], "r²SCAN-D4": [-36.3, -28.1, -22.3], "ωB97M(2)": [-38.4, -29.8, -23.8], "CCSD(T)": [-37.9, -29.4, -23.5]}}, "H2": {"fastest_at_400_°C": "H2 → 2 H", "log10 of a ceiling on the calculated channels' forward rate per second at 200, 300 and 400 °C": {"ωB97M-V": [-39.8, -31.6, -25.8], "PBE0-D3(BJ)": [-38.0, -30.1, -24.5], "r²SCAN-D4": [-39.4, -31.3, -25.6], "ωB97M(2)": [-39.8, -31.6, -25.8], "CCSD(T)": [-40.2, -31.9, -26.1]}}}}, "simulated_growth": {"about": "Simulated every 25 °C. Growth is the metal's atoms a nm² in the last cycle, and counts from 0.15. It's unlimited, as in chemical vapour deposition, if it's over 30 or if a dose of the precursor by itself still deposits over a quarter as much after 200 to 1,900 s of it, on the shared steps, which lack any traps or routes that this cycle's add. That deposit may then still be changing, by tenfold or more. What one reactant deposits otherwise is named at about that share, and etching is a net loss of the metal. Such rates assume an endless supply of gas. Self-limited growth needn't be saturated, since the cycle may clear the residues that stop a reactant by itself. A window is where growth is self-limited, the metal's share of the deposit is within 9 at.% of the film's, the precursor doesn't go on depositing with its residues, and no foreign solid is named. One is named only if it's favoured at the end of every dose (in unlimited growth, of the precursor's), among the elements and the incomplete set of compounds, nearly all binary, that were calculated. The face also has to hold over one atom a nm² of each of its foreign elements, even if only in whole ligands, so a solid may be favoured within a window too. Of several, the one that gains most for each of its atoms is named, though another may be more stable. Where the cycles swing, and no solid passes that test in all of them, one that passes it in over half of them is named. All four functionals put every checked deposition from a halide, a carbonyl or RuO4 too far uphill, by about half of its enthalpy's mean size, so a lack of growth, or etching, may be false even where they agree.", "doubt": "RhF4 or RhF5 leaves as fast as its vapour pressure in the model allows at 75 to 125 °C in rev-vdW-DF2; 150 to 225 °C in r²SCAN+rVV10; 125 to 200 °C in optB88-vdW. That rate is an upper bound, and the pressure can be several powers of ten off, so any etching, onset or end of growth there is unsure. Up to 400 °C the film is etched as RhF4 in only some functionals (350 to 375 °C in RPBE), so that may be their error. Up to 400 °C the film is etched as RhF5 in only some functionals (400 °C in RPBE), so that may be their error. Near or below the simulated amounts of F*, DFT's layers rebuild the face or react, so their saturation is unsure, and a real face may go on reacting.", "rev-vdW-DF2": {"outcomes": {"50 to 125 °C": "self-limited growth", "150 to 200 °C": "no growth of Rh", "225 to 550 °C": "self-limited growth", "575 to 625 °C": "no growth of Rh", "650 °C": "etching"}, "°C": [100, 150, 200, 250, 300, 350, 400], "Rh in a cycle": [3.5, 0, 0.061, 0.31, 0.58, 0.71, 0.83], "Rh from the precursor alone": [0, 0, 0, 0, 0, 0, 0]}, "r²SCAN+rVV10": {"outcomes": {"50 °C": "no growth of Rh", "75 to 200 °C": "self-limited growth", "225 to 250 °C": "no growth of Rh", "275 to 650 °C": "self-limited growth"}, "°C": [100, 150, 200, 250, 300, 350, 400], "Rh in a cycle": [3.5, 3.5, 0.096, 0.39, 0.58, 0.65], "Rh from the precursor alone": [0, 0, 0, 0, 0, 0, 0], "at_50_°C_where_the_cycles_give_no_growth": {"left_on_each_nm2": {"H*": 16, "RhF4*": 3.1, "NH*": 2.8, "NH3*": 1.0}, "most_limiting_step": "RhF3* → RhF2* + F*, in the dose and purge of H2. Its barrier on the bare face is 0.47 eV. Made ten times faster both ways, it raises the growth a few cycles later from 1.9e-08 to 9.1e-08, the most of 20 tried that pile up no residue. Over the last 20 of 200 more cycles the mean growth is 2.7e-07 with that haste, and 3.9e-08 without."}}, "optB88-vdW": {"outcomes": {"50 to 175 °C": "self-limited growth", "200 °C": "no growth of Rh", "225 to 575 °C": "self-limited growth", "600 °C": "no growth of Rh", "625 to 650 °C": "etching"}, "°C": [100, 150, 200, 250, 300, 350, 400], "Rh in a cycle": [3.5, 3.5, 0.06, 0.32, 0.56, 0.68, 0.78], "Rh from the precursor alone": [0, 0, 0, 0, 0, 0, 0]}, "RPBE": {"outcomes": {"50 to 250 °C": "no growth of Rh", "275 to 325 °C": "self-limited growth", "350 to 650 °C": "etching"}, "°C": [100, 150, 200, 250, 300, 350, 400], "Rh in a cycle": [0, 0, 0.019, 0.12, 0.32, -0.98, -1.2], "Rh from the precursor alone": [0, 0, 0, 0, 0, -1.6, -1.9], "at_250_°C_where_the_cycles_give_no_growth": {"left_on_each_nm2": {"N*": 4.0}, "most_limiting_step": "RhF* → Rh* + F*, in the dose and purge of RhF6. Its barrier on the bare face is 0.83 eV. Made ten times faster both ways, it raises the growth a few cycles later from 0.12 to 0.42, the most of 16 tried that pile up no residue. Over the last 20 of 200 more cycles the mean growth is 0.42 with that haste, and 0.12 without. It makes a bare adatom, which real growth may not need."}}, "rev-vdW-DF2, if every adsorbate crowds every other": {"50 °C": "no growth of Rh, with solid RhF3 favoured", "75 °C": "self-limited growth, with solid RhF3 favoured", "100 to 125 °C": "self-limited growth", "150 to 225 °C": "no growth of Rh", "250 to 500 °C": "self-limited growth", "525 to 625 °C": "no growth of Rh", "650 °C": "etching"}, "rev-vdW-DF2, if a metal atom can join or leave the film with one halogen, as at a kink": {"50 to 350 °C": "self-limited growth", "375 to 650 °C": "etching"}}, "one_simulated_cycle": {"about": "Cycle 3 of rev-vdW-DF2's simulation at 275 °C, on each nm². Only the largest amounts are given.", "doses": [{"dose": "RhF6", "gases_given_off_less_taken_up": {"RhF6(g)": -6.6, "RhF4(g)": 5.7, "RhF5(g)": 0.45}, "left_after_its_purge": {"F*": 15, "N*": 1.3}}, {"dose": "NH3", "gases_given_off_less_taken_up": {"HF(g)": 15, "NH3(g)": -5.2, "H2(g)": 0.45, "N2(g)": 0.018}, "left_after_its_purge": {"N*": 6.4}}, {"dose": "H2", "gases_given_off_less_taken_up": {"H2(g)": -7.7, "NH3(g)": 5.1}, "left_after_its_purge": {"N*": 1.3}}]}, "simulated_window_up_to_400_°C": {"rev-vdW-DF2": "50 to 125 and 225 to 400 °C", "r²SCAN+rVV10": "75 to 200 and 275 to 400 °C", "optB88-vdW": "50 to 175 and 225 to 400 °C", "RPBE": "275 to 325 °C", "agreement": "All have one, and share 275 to 325 °C.", "rev-vdW-DF2, if every adsorbate crowds every other": "100 to 125 and 250 to 400 °C", "rev-vdW-DF2, if the steps whose tops weren't found have no barrier": "50 to 125 and 225 to 400 °C", "rev-vdW-DF2, if a metal atom can join or leave the film with one halogen, as at a kink": "50 to 350 °C", "caveat": "Within rev-vdW-DF2's window, a long dose of the precursor by itself favours solid RhF3. It might go on decomposing on that solid, which the model can't show, so a real window may end far lower.", "solids_within_a_cycle": "At 275 °C rev-vdW-DF2 favours solid RhF3 after RhF6, by 0.70 eV an atom. The model keeps such atoms on top, for another dose to remove, so a real film may be less pure, or that solid."}}